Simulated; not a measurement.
{"material": "ScPd on H-terminated diamond(111)", "family": "contacts to diamond", "design": {"semiconductor": "diamond", "face": "(111)", "contact": "ScPd", "termination": "H"}, "name": "ScPd on H-terminated diamond(111)", "semiconductor": "diamond", "semiconductor_face": "(111)", "contact": "ScPd", "contact_structure": "relaxed from COD 1523179", "contact_space_group": "Pm-3m", "spin": "none, so any magnetic order is left out", "terminating_element": "H", "segregated_element": null, "method": "Periodic cells of alternating semiconductor and contact, each with two interfaces and its own orientation of the contact, which takes the strain. The learned potential PET-MAD chose each cell's endings and arrangement. Our DFT code then relaxed all but the semiconductor's middle in r²SCAN (PAW, 480 eV). A barrier joins r²SCAN's Fermi level to the bulk's HSE06 band edges through the electrostatic potential in that middle, with spin–orbit coupling in the valence edge. It and the interface energy are means of the cell's two interfaces. The interface energy is against the bulk semiconductor and the strained contact, whose strain energy is the learned potential's, at the chemical potentials given, which are in the middle of any range that is left free, and against the pure element for any added atoms. That with no reservoir has each cell at the potentials that favour it least, of those that the two crystals allow. A relaxation has settled once its forces are under 0.12 eV/Å and the next step promises under 0.03 eV, or once they are under 0.35 eV/Å and two steps have gained under 0.03 eV.", "check_against_measurements": {"summary": "This method failed its comparison with measurements on such contacts. Against published hole barriers of 38 contacts on bare or terminated diamond, it was 0.62 eV off (root mean square), and 0.31 eV too high on average. The difference between two contacts or terminations was 0.66 eV off, which ties with the 0.67 eV of predicting none. Compounds and interface energies are unchecked. That comparison came before terminated faces were made to keep their order, and a rerun of most of those cases was no better. The calculated gap is 5.30 eV, against a measured 5.47 (as quoted by Baumann and Nemanich, Journal of Applied Physics 83, 2072, 1998). So these values are this method's, and aren't known to be a real contact's.", "properties": {}}, "notes": ["every interface is clean and at 0 K; the search lets the outer 3 to 4 Å of each crystal mix, which for a reactive metal can take up most or all of the contact, as that may be only 11 Å thick", "the search is short and can miss the lowest arrangement, and the barriers have no image lowering or band bending", "the k-mesh is shifted to leave out the zone's centre, so states at a band's very edge aren't sampled; a negative barrier means that the Fermi level lies in the band, and its size is rough", "VASP supplied the band edges' small steps from the k-mesh to the true extrema, and the spin–orbit shift", "each face has one terminating atom for each of its outer atoms, and the search favoured arrangements that keep that layer on it under the contact"], "electron_barrier_eV": 4.3, "hole_barrier_eV": 1.0, "hse06_band_gap_eV": 5.3, "interface_energy_J_per_m2": 0.25, "interface_energy_with_no_reservoir_J_per_m2": 0.63, "values_are": "means over the cells", "cells_without_a_result": 0, "barrier_standard_error_eV": 0.28, "barrier_standard_error_is": "from these cells' scatter", "chemical_potentials_against_the_elements_eV": {"C": 0.0, "Sc": -0.93, "Pd": -0.93}, "cells": [{"contact_face": "(110)", "contact_strains_percent": [1.9, -6.4], "area_angstrom2": 43.9, "formula": "C160H16Pd18Sc18", "electron_barrier_eV": 4.02, "hole_barrier_eV": 1.28, "interface_energy_J_per_m2": 0.16, "k_mesh": [6, 4, 1], "largest_force_eV_per_angstrom": 0.226, "relaxation_settled": true, "thickest_mixed_layer_angstrom": 0.0, "contact_atoms": 36, "contact_atoms_over_3.6_angstrom_from_the_semiconductors": 36, "structure_from_the_learned_potential": {"lattice_angstrom": [[0.0, 4.361, 0.0], [-10.071, 0.0, 0.0], [-2.958, -1.894, 38.45]], "species": ["Sc", "Sc", "Sc", "Pd", "Pd", "Pd", "Pd", "Pd", "Pd", "Sc", "Sc", "Sc", "H", "H", "H", "H", "H", "H", "H", "H", "C", "C", "C", "C", "C", "C", "C", "C", "C", "C", "C", "C", "C", "C", "C", "C", "C", "C", "C", "C", "C", "C", "C", "C", "C", "C", "C", "C", "C", "C", "C", "C", "C", "C", "C", "C", "C", "C", "C", "C", "C", "C", "C", "C", "C", "C", "C", "C", "C", "C", "C", "C", "C", "C", "C", "C", "C", "C", "C", "C", "C", "C", "C", "C", "C", "C", "C", "C", "C", "C", "C", "C", "C", "C", "C", "C", "C", "C", "C", "C", "C", "C", "C", "C", "C", "C", "C", "C", "C", "C", "C", "C", "C", "C", "C", "C", "C", "C", "C", "C", "C", "C", "C", "C", "C", "C", "C", "C", "C", "C", "C", "C", "C", "C", "C", "C", "C", "C", "C", "C", "C", "C", "C", "C", "C", "C", "C", "C", "C", "C", "C", "C", "C", "C", "C", "C", "C", "C", "C", "C", "C", "C", "C", "C", "C", "C", "C", "C", "C", "C", "C", "C", "C", "C", "C", "C", "C", "C", "C", "C", "H", "H", "H", "H", "H", "H", "H", "H", "Sc", "Sc", "Sc", "Pd", "Pd", "Pd", "Pd", "Pd", "Pd", "Sc", "Sc", "Sc", "Sc", "Sc", "Sc", "Pd", "Pd", "Pd", "Sc", "Sc", "Sc", "Pd", "Pd", "Pd"], "cartesian_positions_angstrom": [[-2.93, 2.433, -16.692], [-9.649, 2.433, -16.692], [-6.29, 2.434, -16.694], [-7.971, 0.255, -16.639], [-4.615, 0.255, -16.639], [-1.257, 0.254, -16.624], [-7.968, 2.437, -14.554], [-4.61, 2.437, -14.554], [-1.253, 2.433, -14.536], [-2.933, 0.252, -14.219], [-9.643, 0.252, -14.219], [-6.289, 0.254, -14.206], [-7.567, 4.359, -11.611], [-3.766, 2.183, -11.611], [-1.249, 2.194, -11.612], [-2.493, 4.345, -11.606], [-6.294, 2.188, -11.612], [-5.019, 4.344, -11.607], [-8.816, 2.189, -11.613], [-0.017, 4.352, -11.608], [-3.769, 2.185, -10.504], [-6.292, 2.182, -10.505], [-1.253, 2.186, -10.506], [-8.808, 2.184, -10.507], [-7.551, 0.003, -10.499], [-5.029, 0.001, -10.494], [-2.51, 4.364, -10.492], [-10.066, 4.362, -10.494], [-3.771, 0.733, -10.02], [-6.289, 0.729, -10.024], [-7.549, 2.91, -10.016], [-8.808, 0.733, -10.018], [-2.511, 2.908, -10.014], [-1.252, 0.734, -10.018], [-5.031, 2.907, -10.019], [-10.066, 2.907, -10.016], [-7.55, 2.911, -8.471], [-8.811, 0.73, -8.469], [-3.776, 0.731, -8.474], [-6.291, 0.728, -8.475], [-5.034, 2.913, -8.472], [-1.257, 0.729, -8.472], [-2.514, 2.909, -8.469], [-10.068, 2.912, -8.47], [-7.55, 1.456, -7.962], [-2.515, 1.454, -7.961], [-5.034, 1.458, -7.962], [-6.292, 3.638, -7.956], [-10.071, 1.458, -7.959], [-8.808, 3.637, -7.959], [-3.773, 3.639, -7.96], [-1.256, 3.638, -7.957], [-7.548, 1.456, -6.42], [-8.81, 3.635, -6.418], [-6.29, 3.633, -6.414], [-2.514, 1.461, -6.42], [-5.032, 1.458, -6.42], [-10.069, 1.459, -6.417], [-3.775, 3.636, -6.419], [-1.256, 3.638, -6.416], [-10.066, 4.366, -5.903], [-7.55, 4.364, -5.909], [-8.807, 2.181, -5.906], [-3.773, 2.183, -5.903], [-6.29, 2.18, -5.902], [-5.032, 0.005, -5.907], [-1.256, 2.185, -5.902], [-2.517, 0.007, -5.909], [-10.068, 0.006, -4.365], [-7.552, 4.362, -4.369], [-8.813, 2.183, -4.366], [-5.035, 0.004, -4.368], [-1.257, 2.182, -4.364], [-6.294, 2.181, -4.361], [-3.776, 2.183, -4.364], [-2.516, 0.003, -4.367], [-3.777, 0.729, -3.854], [-5.035, 2.913, -3.854], [-1.256, 0.728, -3.852], [-2.517, 2.909, -3.851], [-8.809, 0.728, -3.854], [0.0, 2.914, -3.853], [-6.294, 0.726, -3.852], [-7.554, 2.91, -3.852], [-3.777, 0.727, -2.313], [-5.036, 2.907, -2.313], [-1.259, 0.727, -2.313], [-2.518, 2.907, -2.313], [-8.812, 0.727, -2.313], [0.0, 2.907, -2.313], [-6.294, 0.727, -2.313], [-7.553, 2.907, -2.313], [-2.518, 1.454, -1.799], [-3.777, 3.634, -1.799], [0.0, 1.454, -1.799], [-1.259, 3.634, -1.799], [-7.553, 1.454, -1.799], [-8.812, 3.634, -1.799], [-5.036, 1.454, -1.799], [-6.294, 3.634, -1.799], [-2.518, 1.454, -0.257], [-3.777, 3.634, -0.257], [0.0, 1.454, -0.257], [-1.259, 3.634, -0.257], [-7.553, 1.454, -0.257], [-8.812, 3.634, -0.257], [-5.036, 1.454, -0.257], [-6.294, 3.634, -0.257], [-1.259, 2.18, 0.257], [-2.518, 4.361, 0.257], [-8.812, 2.18, 0.257], [0.0, 4.361, 0.257], [-6.294, 2.18, 0.257], [-7.553, 4.361, 0.257], [-3.777, 2.18, 0.257], [-5.036, 4.361, 0.257], [-1.259, 2.18, 1.799], [-2.518, 4.361, 1.799], [-8.812, 2.18, 1.799], [0.0, 4.361, 1.799], [-6.294, 2.18, 1.799], [-7.553, 4.361, 1.799], [-3.777, 2.18, 1.799], [-5.036, 4.361, 1.799], [0.0, 2.907, 2.313], [-1.259, 0.727, 2.313], [-7.553, 2.907, 2.313], [-8.812, 0.727, 2.313], [-5.036, 2.907, 2.313], [-6.294, 0.727, 2.313], [-2.518, 2.907, 2.313], [-3.777, 0.727, 2.313], [-0.004, 2.906, 3.852], [-1.264, 0.728, 3.854], [-7.556, 2.906, 3.852], [-8.814, 0.73, 3.854], [-5.041, 2.91, 3.853], [-6.299, 0.73, 3.854], [-2.521, 2.906, 3.852], [-3.78, 0.73, 3.855], [-10.075, 1.453, 4.367], [-2.52, 1.454, 4.37], [-5.04, 1.456, 4.365], [-3.779, 3.635, 4.365], [-1.262, 3.634, 4.366], [-7.556, 1.455, 4.369], [-8.816, 3.635, 4.36], [-6.299, 3.637, 4.365], [-2.523, 1.451, 5.91], [-0.004, 1.454, 5.908], [-7.556, 1.455, 5.909], [-5.038, 1.451, 5.906], [-8.818, 3.631, 5.901], [-6.301, 3.631, 5.905], [-1.26, 3.635, 5.908], [-3.782, 3.636, 5.909], [-7.56, -0.002, 6.417], [-5.043, -0.002, 6.423], [-6.294, 2.179, 6.424], [-3.781, 2.182, 6.423], [-1.264, 2.18, 6.422], [-8.816, 2.18, 6.42], [-2.52, -0.003, 6.427], [-10.072, 0.001, 6.423], [-7.559, 4.363, 7.966], [-6.3, 2.182, 7.97], [-8.818, 2.183, 7.966], [-5.041, 4.362, 7.972], [-3.784, 2.182, 7.971], [-1.264, 2.182, 7.97], [-10.08, -0.002, 7.973], [-2.522, 4.36, 7.978], [-6.301, 0.729, 8.446], [-8.819, 0.728, 8.442], [-3.782, 0.728, 8.446], [-1.264, 0.73, 8.452], [-2.524, 2.906, 8.454], [-10.075, 2.905, 8.456], [-7.56, 2.909, 8.449], [-5.043, 2.909, 8.45], [-6.315, 0.747, 9.56], [-3.795, 0.738, 9.559], [-8.8, 0.73, 9.555], [-2.521, 2.898, 9.56], [-0.001, 2.897, 9.562], [-1.252, 0.734, 9.564], [-7.562, 2.904, 9.554], [-5.041, 2.906, 9.556], [-2.528, 0.537, 12.154], [-9.243, 0.539, 12.169], [-5.884, 0.54, 12.17], [-7.567, 2.722, 12.488], [-4.21, 2.718, 12.504], [-0.852, 2.717, 12.504], [-7.569, 0.539, 14.573], [-4.21, 0.537, 14.587], [-0.856, 0.537, 14.586], [-2.53, 2.717, 14.644], [-5.89, 2.718, 14.643], [-9.242, 2.718, 14.643], [-5.891, 0.54, 17.005], [-9.247, 0.54, 17.005], [-2.533, 0.54, 17.007], [-4.215, 2.721, 17.029], [-7.571, 2.721, 17.037], [-0.856, 2.721, 17.03], [-5.888, 2.721, 19.395], [-9.246, 2.721, 19.393], [-2.533, 2.721, 19.395], [-4.213, 0.542, 19.368], [-7.568, 0.542, 19.375], [-0.857, 0.542, 19.374]]}, "structure_relaxed_in_r2scan": {"lattice_angstrom": [[0.0, 4.361, 0.0], [-10.071, 0.0, 0.0], [-2.945, -1.863, 38.672]], "species": ["Sc", "Sc", "Sc", "Pd", "Pd", "Pd", "Pd", "Pd", "Pd", "Sc", "Sc", "Sc", "H", "H", "H", "H", "H", "H", "H", "H", "C", "C", "C", "C", "C", "C", "C", "C", "C", "C", "C", "C", "C", "C", "C", "C", "C", "C", "C", "C", "C", "C", "C", "C", "C", "C", "C", "C", "C", "C", "C", "C", "C", "C", "C", "C", "C", "C", "C", "C", "C", "C", "C", "C", "C", "C", "C", "C", "C", "C", "C", "C", "C", "C", "C", "C", "C", "C", "C", "C", "C", "C", "C", "C", "C", "C", "C", "C", "C", "C", "C", "C", "C", "C", "C", "C", "C", "C", "C", "C", "C", "C", "C", "C", "C", "C", "C", "C", "C", "C", "C", "C", "C", "C", "C", "C", "C", "C", "C", "C", "C", "C", "C", "C", "C", "C", "C", "C", "C", "C", "C", "C", "C", "C", "C", "C", "C", "C", "C", "C", "C", "C", "C", "C", "C", "C", "C", "C", "C", "C", "C", "C", "C", "C", "C", "C", "C", "C", "C", "C", "C", "C", "C", "C", "C", "C", "C", "C", "C", "C", "C", "C", "C", "C", "C", "C", "C", "C", "C", "C", "H", "H", "H", "H", "H", "H", "H", "H", "Sc", "Sc", "Sc", "Pd", "Pd", "Pd", "Pd", "Pd", "Pd", "Sc", "Sc", "Sc", "Sc", "Sc", "Sc", "Pd", "Pd", "Pd", "Sc", "Sc", "Sc", "Pd", "Pd", "Pd"], "cartesian_positions_angstrom": [[-2.937, 2.41, -16.891], [-9.653, 2.41, -16.89], [-6.295, 2.41, -16.894], [-7.974, 0.229, -16.83], [-4.616, 0.229, -16.831], [-1.259, 0.229, -16.824], [-7.973, 2.408, -14.75], [-4.616, 2.408, -14.751], [-1.26, 2.408, -14.747], [-2.938, 0.228, -14.424], [-9.652, 0.228, -14.424], [-6.295, 0.228, -14.433], [-7.563, 4.359, -11.619], [-3.778, 2.184, -11.618], [-1.259, 2.19, -11.622], [-2.507, 4.365, -11.622], [-6.295, 2.183, -11.611], [-5.023, 4.359, -11.62], [-8.813, 2.182, -11.62], [-0.004, 4.364, -11.621], [-3.777, 2.182, -10.514], [-6.295, 2.178, -10.508], [-1.26, 2.187, -10.518], [-8.813, 2.182, -10.516], [-7.554, 0.0, -10.511], [-5.032, 0.0, -10.512], [-2.515, 4.367, -10.512], [-10.07, 4.366, -10.511], [-3.777, 0.73, -10.029], [-6.293, 0.725, -10.03], [-7.554, 2.907, -10.026], [-8.81, 0.731, -10.03], [-2.52, 2.909, -10.03], [-1.257, 0.736, -10.028], [-5.036, 2.907, -10.026], [-10.071, 2.908, -10.03], [-7.552, 2.906, -8.478], [-8.817, 0.726, -8.482], [-3.777, 0.727, -8.48], [-6.297, 0.725, -8.481], [-5.036, 2.905, -8.477], [-1.259, 0.725, -8.48], [-2.519, 2.908, -8.481], [-10.071, 2.912, -8.481], [-7.558, 1.452, -7.969], [-2.518, 1.454, -7.968], [-5.036, 1.451, -7.965], [-6.294, 3.634, -7.966], [-10.073, 1.457, -7.968], [-8.811, 3.635, -7.965], [-3.777, 3.635, -7.968], [-1.26, 3.633, -7.964], [-7.554, 1.456, -6.426], [-8.81, 3.633, -6.422], [-6.293, 3.633, -6.423], [-2.517, 1.454, -6.425], [-5.033, 1.454, -6.422], [-10.072, 1.453, -6.424], [-3.776, 3.634, -6.425], [-1.259, 3.636, -6.421], [-10.069, 4.361, -5.906], [-7.551, 4.364, -5.911], [-8.814, 2.179, -5.909], [-3.774, 2.181, -5.91], [-6.293, 2.179, -5.911], [-5.034, 0.001, -5.91], [-1.259, 2.181, -5.911], [-2.518, 0.002, -5.905], [-10.068, 0.001, -4.366], [-7.55, 4.363, -4.37], [-8.811, 2.183, -4.368], [-5.034, 0.002, -4.369], [-1.258, 2.181, -4.371], [-6.293, 2.183, -4.37], [-3.775, 2.182, -4.369], [-2.516, 0.0, -4.365], [-3.774, 0.729, -3.854], [-5.034, 2.909, -3.854], [-1.256, 0.728, -3.853], [-2.516, 2.907, -3.853], [-8.808, 0.729, -3.854], [-0.0, 2.908, -3.853], [-6.292, 0.73, -3.854], [-7.551, 2.909, -3.854], [-3.777, 0.727, -2.313], [-5.036, 2.907, -2.313], [-1.259, 0.727, -2.313], [-2.518, 2.907, -2.313], [-8.812, 0.727, -2.313], [0.0, 2.907, -2.313], [-6.294, 0.727, -2.313], [-7.553, 2.907, -2.313], [-2.518, 1.454, -1.799], [-3.777, 3.634, -1.799], [0.0, 1.454, -1.799], [-1.259, 3.634, -1.799], [-7.553, 1.454, -1.799], [-8.812, 3.634, -1.799], [-5.036, 1.454, -1.799], [-6.294, 3.634, -1.799], [-2.518, 1.454, -0.257], [-3.777, 3.634, -0.257], [0.0, 1.454, -0.257], [-1.259, 3.634, -0.257], [-7.553, 1.454, -0.257], [-8.812, 3.634, -0.257], [-5.036, 1.454, -0.257], [-6.294, 3.634, -0.257], [-1.259, 2.18, 0.257], [-2.518, 4.361, 0.257], [-8.812, 2.18, 0.257], [0.0, 4.361, 0.257], [-6.294, 2.18, 0.257], [-7.553, 4.361, 0.257], [-3.777, 2.18, 0.257], [-5.036, 4.361, 0.257], [-1.259, 2.18, 1.799], [-2.518, 4.361, 1.799], [-8.812, 2.18, 1.799], [0.0, 4.361, 1.799], [-6.294, 2.18, 1.799], [-7.553, 4.361, 1.799], [-3.777, 2.18, 1.799], [-5.036, 4.361, 1.799], [0.0, 2.907, 2.313], [-1.259, 0.727, 2.313], [-7.553, 2.907, 2.313], [-8.812, 0.727, 2.313], [-5.036, 2.907, 2.313], [-6.294, 0.727, 2.313], [-2.518, 2.907, 2.313], [-3.777, 0.727, 2.313], [-0.001, 2.908, 3.854], [-1.258, 0.728, 3.853], [-7.554, 2.905, 3.854], [-8.81, 0.727, 3.852], [-5.038, 2.908, 3.853], [-6.294, 0.728, 3.852], [-2.518, 2.906, 3.853], [-3.777, 0.727, 3.853], [-10.069, 1.454, 4.363], [-2.519, 1.453, 4.366], [-5.036, 1.454, 4.366], [-3.778, 3.633, 4.365], [-1.26, 3.635, 4.365], [-7.553, 1.452, 4.37], [-8.812, 3.634, 4.364], [-6.297, 3.635, 4.365], [-2.516, 1.454, 5.905], [-0.0, 1.454, 5.904], [-7.552, 1.454, 5.911], [-5.034, 1.454, 5.906], [-8.815, 3.634, 5.905], [-6.298, 3.635, 5.906], [-1.261, 3.635, 5.907], [-3.781, 3.634, 5.906], [-7.558, -0.001, 6.42], [-5.041, 0.0, 6.419], [-6.292, 2.181, 6.418], [-3.775, 2.18, 6.416], [-1.259, 2.18, 6.418], [-8.813, 2.18, 6.42], [-2.521, 0.001, 6.418], [-10.073, 0.001, 6.418], [-7.553, 4.362, 7.97], [-6.3, 2.187, 7.967], [-8.816, 2.181, 7.968], [-5.038, 4.363, 7.968], [-3.777, 2.179, 7.963], [-1.261, 2.18, 7.965], [-10.073, -0.004, 7.967], [-2.518, 4.357, 7.966], [-6.295, 0.732, 8.446], [-8.815, 0.725, 8.445], [-3.777, 0.726, 8.447], [-1.259, 0.727, 8.447], [-2.52, 2.903, 8.454], [-10.075, 2.905, 8.455], [-7.56, 2.91, 8.456], [-5.035, 2.908, 8.449], [-6.298, 0.732, 9.556], [-3.778, 0.728, 9.555], [-8.809, 0.727, 9.554], [-2.521, 2.897, 9.557], [-0.01, 2.905, 9.559], [-1.259, 0.73, 9.555], [-7.56, 2.912, 9.56], [-5.028, 2.906, 9.553], [-2.525, 0.558, 12.319], [-9.24, 0.559, 12.285], [-5.882, 0.559, 12.285], [-7.561, 2.739, 12.605], [-4.206, 2.739, 12.613], [-0.845, 2.739, 12.614], [-7.561, 0.558, 14.684], [-4.208, 0.558, 14.694], [-0.843, 0.558, 14.695], [-2.526, 2.738, 14.754], [-5.884, 2.738, 14.745], [-9.238, 2.738, 14.746], [-5.883, 0.554, 17.078], [-9.239, 0.554, 17.079], [-2.526, 0.554, 17.083], [-4.206, 2.734, 17.104], [-7.561, 2.734, 17.107], [-0.846, 2.734, 17.106], [-5.882, 2.73, 19.443], [-9.24, 2.73, 19.443], [-2.527, 2.73, 19.445], [-4.205, 0.55, 19.411], [-7.56, 0.55, 19.411], [-0.848, 0.55, 19.411]]}}, {"contact_face": "(100)", "contact_strains_percent": [-2.7, -6.4], "area_angstrom2": 49.4, "formula": "C180H18Pd25Sc20", "electron_barrier_eV": 4.57, "hole_barrier_eV": 0.72, "interface_energy_J_per_m2": 0.33, "k_mesh": [6, 2, 1], "largest_force_eV_per_angstrom": 0.295, "relaxation_settled": true, "thickest_mixed_layer_angstrom": 0.0, "contact_atoms": 45, "contact_atoms_over_3.6_angstrom_from_the_semiconductors": 37, "structure_from_the_learned_potential": {"lattice_angstrom": [[0.0, 4.361, 0.0], [-11.33, -2.18, 0.0], [4.747, 0.624, 39.539]], "species": ["Sc", "Sc", "Sc", "Sc", "Sc", "Pd", "Pd", "Pd", "Pd", "Pd", "H", "H", "H", "H", "H", "H", "H", "H", "H", "C", "C", "C", "C", "C", "C", "C", "C", "C", "C", "C", "C", "C", "C", "C", "C", "C", "C", "C", "C", "C", "C", "C", "C", "C", "C", "C", "C", "C", "C", "C", "C", "C", "C", "C", "C", "C", "C", "C", "C", "C", "C", "C", "C", "C", "C", "C", "C", "C", "C", "C", "C", "C", "C", "C", "C", "C", "C", "C", "C", "C", "C", "C", "C", "C", "C", "C", "C", "C", "C", "C", "C", "C", "C", "C", "C", "C", "C", "C", "C", "C", "C", "C", "C", "C", "C", "C", "C", "C", "C", "C", "C", "C", "C", "C", "C", "C", "C", "C", "C", "C", "C", "C", "C", "C", "C", "C", "C", "C", "C", "C", "C", "C", "C", "C", "C", "C", "C", "C", "C", "C", "C", "C", "C", "C", "C", "C", "C", "C", "C", "C", "C", "C", "C", "C", "C", "C", "C", "C", "C", "C", "C", "C", "C", "C", "C", "C", "C", "C", "C", "C", "C", "C", "C", "C", "C", "C", "C", "C", "C", "C", "C", "C", "C", "C", "C", "C", "C", "C", "C", "C", "C", "C", "C", "C", "C", "C", "C", "C", "C", "H", "H", "H", "H", "H", "H", "H", "H", "H", "Pd", "Pd", "Pd", "Pd", "Pd", "Sc", "Sc", "Sc", "Sc", "Sc", "Pd", "Pd", "Pd", "Pd", "Pd", "Sc", "Sc", "Sc", "Sc", "Sc", "Pd", "Pd", "Pd", "Pd", "Pd", "Sc", "Sc", "Sc", "Sc", "Sc", "Pd", "Pd", "Pd", "Pd", "Pd"], "cartesian_positions_angstrom": [[-0.226, 2.229, -15.533], [-4.753, 2.229, -15.533], [-9.286, 2.229, -15.531], [-7.023, 0.049, -15.531], [-2.49, 0.049, -15.524], [-7.002, 2.231, -13.989], [-9.306, 0.05, -13.99], [-2.488, 2.232, -13.985], [-0.213, 0.048, -13.982], [-4.768, 0.048, -13.982], [-6.296, 2.179, -11.611], [-11.341, -2.178, -11.621], [-10.07, 0.009, -11.611], [-5.039, 0.003, -11.614], [-3.778, 2.187, -11.61], [-1.263, 2.189, -11.615], [-2.522, 0.002, -11.603], [-8.815, 2.179, -11.611], [-7.553, -0.002, -11.605], [-6.298, 2.183, -10.5], [-2.524, 0.005, -10.5], [-8.816, 2.181, -10.508], [-10.072, 0.003, -10.501], [-1.264, 2.184, -10.508], [-3.78, 2.185, -10.504], [-7.556, -0.0, -10.501], [-11.336, 2.184, -10.506], [-5.042, 0.005, -10.499], [-5.039, 2.912, -10.022], [-2.521, 2.91, -10.02], [-10.075, -1.453, -10.021], [-1.263, 0.731, -10.02], [-6.301, 0.731, -10.019], [-11.333, 0.73, -10.023], [-7.557, 2.907, -10.02], [-3.783, 0.732, -10.019], [-8.812, 0.729, -10.018], [-2.518, 2.911, -8.475], [-1.258, 0.727, -8.476], [-10.076, -1.45, -8.476], [-7.554, 2.91, -8.475], [-3.776, 0.732, -8.474], [-5.037, 2.907, -8.474], [-8.814, 0.728, -8.473], [-11.331, 0.731, -8.475], [-6.299, 0.73, -8.472], [-5.038, 1.453, -7.96], [-11.333, -0.722, -7.964], [-3.778, 3.639, -7.964], [-8.815, -0.727, -7.961], [-6.295, -0.725, -7.96], [-1.26, 3.637, -7.963], [-10.072, 1.458, -7.963], [-2.516, 1.457, -7.963], [-7.558, 1.458, -7.959], [-3.78, 3.636, -6.422], [-11.332, -0.724, -6.423], [-10.077, 1.454, -6.422], [-5.039, 1.454, -6.418], [-6.299, -0.725, -6.418], [-8.815, -0.725, -6.42], [-1.262, 3.636, -6.424], [-2.52, 1.456, -6.421], [-7.557, 1.456, -6.417], [-3.78, 2.183, -5.907], [-2.521, 0.002, -5.909], [-1.261, 2.183, -5.91], [-11.335, 2.183, -5.907], [-5.039, 0.0, -5.907], [-10.073, 0.001, -5.909], [-8.819, 2.182, -5.905], [-7.558, 0.001, -5.904], [-6.297, 2.182, -5.904], [-3.778, 2.184, -4.367], [-1.26, 2.186, -4.37], [-11.33, -2.175, -4.366], [-2.518, 0.006, -4.368], [-5.036, 0.004, -4.366], [-10.069, 0.004, -4.37], [-8.813, 2.184, -4.365], [-7.553, 0.002, -4.365], [-6.296, 2.184, -4.364], [-5.037, 2.911, -3.854], [-2.519, 2.912, -3.855], [-3.778, 0.731, -3.853], [0.0, 2.911, -3.855], [-1.259, 0.733, -3.853], [-8.811, 0.731, -3.853], [-10.071, -1.449, -3.853], [-6.295, 0.731, -3.853], [-7.555, -1.452, -3.853], [-5.036, 2.907, -2.313], [-2.518, 2.907, -2.313], [-3.777, 0.727, -2.313], [0.0, 2.907, -2.313], [-1.259, 0.727, -2.313], [-8.812, 0.727, -2.313], [-10.071, -1.454, -2.313], [-6.294, 0.727, -2.313], [-7.553, -1.454, -2.313], [-3.777, -0.727, -1.799], [-1.259, 3.634, -1.799], [-2.518, 1.454, -1.799], [-10.071, 1.454, -1.799], [0.0, 1.454, -1.799], [-7.553, 1.454, -1.799], [-8.812, -0.727, -1.799], [-5.036, 1.454, -1.799], [-6.294, -0.727, -1.799], [-3.777, -0.727, -0.257], [-1.259, 3.634, -0.257], [-2.518, 1.454, -0.257], [-10.071, 1.454, -0.257], [0.0, 1.454, -0.257], [-7.553, 1.454, -0.257], [-8.812, -0.727, -0.257], [-5.036, 1.454, -0.257], [-6.294, -0.727, -0.257], [-2.518, 0.0, 0.257], [0.0, 4.361, 0.257], [-1.259, 2.18, 0.257], [-8.812, 2.18, 0.257], [-10.071, 0.0, 0.257], [-6.294, 2.18, 0.257], [-7.553, 0.0, 0.257], [-3.777, 2.18, 0.257], [-5.036, 0.0, 0.257], [-2.518, 0.0, 1.799], [0.0, 4.361, 1.799], [-1.259, 2.18, 1.799], [-8.812, 2.18, 1.799], [-10.071, 0.0, 1.799], [-6.294, 2.18, 1.799], [-7.553, 0.0, 1.799], [-3.777, 2.18, 1.799], [-5.036, 0.0, 1.799], [-1.259, 0.727, 2.313], [-10.071, -1.454, 2.313], [0.0, 2.907, 2.313], [-7.553, -1.454, 2.313], [-8.812, 0.727, 2.313], [-5.036, 2.907, 2.313], [-6.294, 0.727, 2.313], [-2.518, 2.907, 2.313], [-3.777, 0.727, 2.313], [-1.258, 0.728, 3.853], [-10.07, -1.453, 3.854], [0.0, 2.908, 3.854], [-7.553, -1.452, 3.852], [-8.809, 0.728, 3.853], [-5.037, 2.908, 3.854], [-6.294, 0.729, 3.854], [-2.516, 2.908, 3.854], [-3.778, 0.728, 3.854], [-3.776, 3.634, 4.363], [-1.258, 3.636, 4.366], [-0.001, 1.454, 4.368], [-2.518, 1.454, 4.364], [-10.069, 1.453, 4.366], [-5.036, 1.455, 4.366], [-8.811, -0.725, 4.366], [-7.552, 1.456, 4.367], [-6.296, -0.725, 4.364], [0.004, 1.454, 5.909], [-10.07, 1.452, 5.908], [-3.774, -0.727, 5.905], [-2.516, 1.452, 5.905], [-1.257, 3.636, 5.906], [-5.034, 1.454, 5.907], [-8.813, -0.726, 5.909], [-6.294, -0.726, 5.904], [-7.553, 1.456, 5.908], [-2.517, -0.001, 6.423], [-11.328, 2.182, 6.423], [-5.034, -0.001, 6.421], [-1.257, 2.181, 6.419], [-3.774, 2.18, 6.422], [-6.293, 2.182, 6.423], [-10.069, 0.0, 6.426], [-7.553, 0.001, 6.423], [-8.813, 2.181, 6.426], [-5.027, 0.005, 7.968], [0.004, 0.005, 7.968], [-2.512, 0.002, 7.971], [-6.288, 2.183, 7.969], [-3.772, 2.185, 7.971], [-10.064, 0.003, 7.971], [-1.251, 2.186, 7.968], [-7.551, 0.005, 7.973], [-8.806, 2.184, 7.975], [-3.77, 0.731, 8.452], [-6.289, 0.728, 8.448], [0.007, 2.913, 8.449], [-2.511, 2.909, 8.449], [-1.255, 0.733, 8.45], [-5.031, 2.913, 8.452], [-7.546, 2.912, 8.452], [-10.067, -1.451, 8.454], [-8.809, 0.731, 8.455], [-6.289, 0.724, 9.55], [0.006, 2.918, 9.551], [-3.774, 0.728, 9.561], [-5.03, 2.911, 9.554], [-1.254, 0.738, 9.555], [-10.064, -1.454, 9.559], [-7.54, 2.913, 9.562], [-2.509, 2.903, 9.563], [-8.804, 0.727, 9.569], [-9.052, 0.68, 11.945], [-2.275, 2.861, 11.945], [-11.327, -1.504, 11.947], [-4.512, 0.678, 11.951], [-6.814, 2.859, 11.952], [-11.329, 0.676, 13.489], [-6.795, 0.676, 13.496], [-4.533, 2.857, 13.496], [-9.066, -1.504, 13.498], [-2.262, 0.677, 13.498], [-11.331, -1.506, 15.31], [-9.066, 0.675, 15.304], [-4.533, 0.675, 15.307], [-2.266, 2.855, 15.303], [-6.799, 2.855, 15.307], [-11.331, 0.674, 17.01], [-9.065, -1.506, 17.012], [-4.533, 2.854, 17.011], [-2.267, 0.674, 17.011], [-6.799, 0.674, 17.01], [-11.334, -1.508, 18.753], [-9.068, 0.673, 18.754], [-4.536, 0.673, 18.753], [-2.27, 2.853, 18.754], [-6.802, 2.853, 18.753], [-11.334, 0.673, 20.49], [-9.068, -1.508, 20.492], [-4.536, 2.853, 20.491], [-2.27, 0.673, 20.491], [-6.802, 0.673, 20.49], [-11.334, -1.508, 22.201], [-9.069, 0.673, 22.194], [-4.537, 0.673, 22.196], [-2.272, 2.853, 22.197], [-6.804, 2.853, 22.202]]}, "structure_relaxed_in_r2scan": {"lattice_angstrom": [[0.0, 4.361, 0.0], [-11.33, -2.18, 0.0], [4.741, 0.628, 39.69]], "species": ["Sc", "Sc", "Sc", "Sc", "Sc", "Pd", "Pd", "Pd", "Pd", "Pd", "H", "H", "H", "H", "H", "H", "H", "H", "H", "C", "C", "C", "C", "C", "C", "C", "C", "C", "C", "C", "C", "C", "C", "C", "C", "C", "C", "C", "C", "C", "C", "C", "C", "C", "C", "C", "C", "C", "C", "C", "C", "C", "C", "C", "C", "C", "C", "C", "C", "C", "C", "C", "C", "C", "C", "C", "C", "C", "C", "C", "C", "C", "C", "C", "C", "C", "C", "C", "C", "C", "C", "C", "C", "C", "C", "C", "C", "C", "C", "C", "C", "C", "C", "C", "C", "C", "C", "C", "C", "C", "C", "C", "C", "C", "C", "C", "C", "C", "C", "C", "C", "C", "C", "C", "C", "C", "C", "C", "C", "C", "C", "C", "C", "C", "C", "C", "C", "C", "C", "C", "C", "C", "C", "C", "C", "C", "C", "C", "C", "C", "C", "C", "C", "C", "C", "C", "C", "C", "C", "C", "C", "C", "C", "C", "C", "C", "C", "C", "C", "C", "C", "C", "C", "C", "C", "C", "C", "C", "C", "C", "C", "C", "C", "C", "C", "C", "C", "C", "C", "C", "C", "C", "C", "C", "C", "C", "C", "C", "C", "C", "C", "C", "C", "C", "C", "C", "C", "C", "C", "H", "H", "H", "H", "H", "H", "H", "H", "H", "Pd", "Pd", "Pd", "Pd", "Pd", "Sc", "Sc", "Sc", "Sc", "Sc", "Pd", "Pd", "Pd", "Pd", "Pd", "Sc", "Sc", "Sc", "Sc", "Sc", "Pd", "Pd", "Pd", "Pd", "Pd", "Sc", "Sc", "Sc", "Sc", "Sc", "Pd", "Pd", "Pd", "Pd", "Pd"], "cartesian_positions_angstrom": [[-0.215, 2.226, -15.578], [-4.746, 2.226, -15.578], [-9.278, 2.226, -15.578], [-7.013, 0.046, -15.578], [-2.48, 0.046, -15.578], [-7.011, 2.226, -14.02], [-9.279, 0.046, -14.02], [-2.48, 2.226, -14.019], [-0.214, 0.046, -14.02], [-4.748, 0.046, -14.02], [-6.293, 2.179, -11.624], [-11.318, -2.176, -11.624], [-10.06, -0.001, -11.629], [-5.031, -0.0, -11.625], [-3.772, 2.183, -11.621], [-1.256, 2.179, -11.624], [-2.506, 0.005, -11.624], [-8.811, 2.182, -11.628], [-7.551, -0.011, -11.622], [-6.288, 2.177, -10.513], [-2.51, 0.001, -10.518], [-8.811, 2.179, -10.522], [-10.064, 0.004, -10.518], [-1.255, 2.183, -10.516], [-3.771, 2.182, -10.513], [-7.548, -0.008, -10.516], [-11.324, 2.182, -10.511], [-5.029, 0.001, -10.512], [-5.031, 2.907, -10.03], [-2.513, 2.91, -10.028], [-10.066, -1.45, -10.035], [-1.253, 0.729, -10.031], [-6.293, 0.724, -10.031], [-11.324, 0.728, -10.032], [-7.55, 2.899, -10.032], [-3.768, 0.728, -10.028], [-8.803, 0.726, -10.033], [-2.516, 2.907, -8.479], [-1.256, 0.727, -8.48], [-10.072, -1.453, -8.484], [-7.551, 2.908, -8.481], [-3.771, 0.728, -8.477], [-5.029, 2.905, -8.478], [-8.811, 0.727, -8.483], [-11.328, 0.728, -8.48], [-6.292, 0.723, -8.48], [-5.034, 1.451, -7.966], [-11.328, -0.725, -7.969], [-3.774, 3.636, -7.967], [-8.813, -0.729, -7.97], [-6.289, -0.731, -7.969], [-1.257, 3.636, -7.966], [-10.07, 1.456, -7.966], [-2.512, 1.454, -7.966], [-7.551, 1.453, -7.974], [-3.769, 3.634, -6.424], [-11.328, -0.726, -6.425], [-10.068, 1.452, -6.422], [-5.029, 1.454, -6.422], [-6.286, -0.727, -6.426], [-8.806, -0.726, -6.426], [-1.258, 3.632, -6.423], [-2.515, 1.453, -6.423], [-7.548, 1.452, -6.429], [-3.772, 2.181, -5.909], [-2.514, 0.002, -5.91], [-1.257, 2.179, -5.909], [-11.328, 2.18, -5.912], [-5.028, 0.002, -5.911], [-10.066, -0.002, -5.912], [-8.807, 2.18, -5.915], [-7.546, -0.002, -5.91], [-6.29, 2.179, -5.914], [-3.778, 2.185, -4.368], [-1.264, 2.184, -4.368], [-11.332, -2.177, -4.37], [-2.518, 0.002, -4.37], [-5.032, 0.007, -4.37], [-10.076, 0.008, -4.368], [-8.813, 2.184, -4.371], [-7.548, 0.002, -4.367], [-6.288, 2.185, -4.372], [-5.034, 2.917, -3.854], [-2.521, 2.911, -3.853], [-3.774, 0.732, -3.854], [-0.007, 2.912, -3.854], [-1.26, 0.731, -3.854], [-8.81, 0.728, -3.857], [-10.073, -1.448, -3.856], [-6.291, 0.732, -3.856], [-7.549, -1.453, -3.857], [-5.036, 2.907, -2.313], [-2.518, 2.907, -2.313], [-3.777, 0.727, -2.313], [0.0, 2.907, -2.313], [-1.259, 0.727, -2.313], [-8.812, 0.727, -2.313], [-10.071, -1.454, -2.313], [-6.294, 0.727, -2.313], [-7.553, -1.454, -2.313], [-3.777, -0.727, -1.799], [-1.259, 3.634, -1.799], [-2.518, 1.454, -1.799], [-10.071, 1.454, -1.799], [0.0, 1.454, -1.799], [-7.553, 1.454, -1.799], [-8.812, -0.727, -1.799], [-5.036, 1.454, -1.799], [-6.294, -0.727, -1.799], [-3.777, -0.727, -0.257], [-1.259, 3.634, -0.257], [-2.518, 1.454, -0.257], [-10.071, 1.454, -0.257], [0.0, 1.454, -0.257], [-7.553, 1.454, -0.257], [-8.812, -0.727, -0.257], [-5.036, 1.454, -0.257], [-6.294, -0.727, -0.257], [-2.518, 0.0, 0.257], [0.0, 4.361, 0.257], [-1.259, 2.18, 0.257], [-8.812, 2.18, 0.257], [-10.071, 0.0, 0.257], [-6.294, 2.18, 0.257], [-7.553, 0.0, 0.257], [-3.777, 2.18, 0.257], [-5.036, 0.0, 0.257], [-2.518, 0.0, 1.799], [0.0, 4.361, 1.799], [-1.259, 2.18, 1.799], [-8.812, 2.18, 1.799], [-10.071, 0.0, 1.799], [-6.294, 2.18, 1.799], [-7.553, 0.0, 1.799], [-3.777, 2.18, 1.799], [-5.036, 0.0, 1.799], [-1.259, 0.727, 2.313], [-10.071, -1.454, 2.313], [0.0, 2.907, 2.313], [-7.553, -1.454, 2.313], [-8.812, 0.727, 2.313], [-5.036, 2.907, 2.313], [-6.294, 0.727, 2.313], [-2.518, 2.907, 2.313], [-3.777, 0.727, 2.313], [-1.265, 0.722, 3.855], [-10.074, -1.456, 3.852], [-0.004, 2.905, 3.853], [-7.557, -1.455, 3.854], [-8.816, 0.726, 3.854], [-5.04, 2.903, 3.853], [-6.298, 0.723, 3.854], [-2.523, 2.904, 3.855], [-3.78, 0.721, 3.854], [-3.783, 3.629, 4.369], [-1.263, 3.63, 4.369], [-0.003, 1.451, 4.365], [-2.523, 1.45, 4.367], [-10.076, 1.452, 4.365], [-5.039, 1.45, 4.365], [-8.817, -0.728, 4.366], [-7.556, 1.452, 4.367], [-6.297, -0.73, 4.368], [-0.008, 1.456, 5.908], [-10.082, 1.452, 5.908], [-3.788, -0.73, 5.911], [-2.527, 1.451, 5.91], [-1.262, 3.631, 5.913], [-5.041, 1.451, 5.907], [-8.817, -0.732, 5.909], [-6.302, -0.727, 5.91], [-7.56, 1.454, 5.91], [-2.526, -0.006, 6.417], [-11.336, 2.185, 6.419], [-5.044, -0.0, 6.42], [-1.268, 2.177, 6.421], [-3.785, 2.178, 6.42], [-6.299, 2.179, 6.419], [-10.075, -0.002, 6.416], [-7.561, -0.0, 6.419], [-8.822, 2.176, 6.418], [-5.044, -0.007, 7.97], [-0.008, -0.002, 7.968], [-2.528, -0.005, 7.971], [-6.303, 2.176, 7.97], [-3.786, 2.176, 7.971], [-10.082, -0.002, 7.969], [-1.268, 2.18, 7.972], [-7.564, -0.007, 7.969], [-8.821, 2.175, 7.969], [-3.786, 0.722, 8.457], [-6.304, 0.721, 8.452], [-0.009, 2.907, 8.459], [-2.528, 2.903, 8.458], [-1.268, 0.724, 8.449], [-5.044, 2.9, 8.46], [-7.562, 2.901, 8.456], [-10.078, -1.456, 8.454], [-8.82, 0.722, 8.454], [-6.305, 0.725, 9.558], [-0.008, 2.904, 9.564], [-3.784, 0.723, 9.568], [-5.046, 2.898, 9.566], [-1.267, 0.722, 9.557], [-10.08, -1.455, 9.562], [-7.561, 2.901, 9.567], [-2.526, 2.909, 9.571], [-8.825, 0.724, 9.567], [-9.067, 0.676, 11.913], [-2.271, 2.857, 11.913], [-11.334, -1.504, 11.911], [-4.535, 0.677, 11.912], [-6.804, 2.857, 11.912], [-11.334, 0.676, 13.469], [-6.802, 0.676, 13.469], [-4.537, 2.856, 13.469], [-9.069, -1.504, 13.469], [-2.27, 0.676, 13.469], [-11.334, -1.505, 15.317], [-9.068, 0.675, 15.312], [-4.536, 0.675, 15.315], [-2.271, 2.856, 15.312], [-6.803, 2.856, 15.315], [-11.335, 0.675, 17.023], [-9.069, -1.505, 17.023], [-4.537, 2.855, 17.023], [-2.271, 0.675, 17.023], [-6.803, 0.675, 17.023], [-11.335, -1.506, 18.787], [-9.069, 0.674, 18.791], [-4.537, 0.674, 18.789], [-2.271, 2.855, 18.79], [-6.803, 2.855, 18.788], [-11.335, 0.674, 20.554], [-9.069, -1.506, 20.555], [-4.538, 2.854, 20.555], [-2.271, 0.674, 20.555], [-6.803, 0.674, 20.555], [-11.335, -1.506, 22.264], [-9.069, 0.674, 22.26], [-4.538, 0.674, 22.261], [-2.271, 2.854, 22.261], [-6.804, 2.854, 22.264]]}}], "notes_on_the_results": {"notes": ["the search could add or remove atoms at the chemical potentials given, as if from a reservoir, and the interface energy includes what that gained; had the two crystals been their only source, with pure elements left over, the same cells would give 0.63 J/m², or less if those elements reacted in turn"]}, "run_times": ["structure search with the learned potential PET-MAD, 4 runs (170 to 248 atoms): 823 to 2,144 s each on 16 vCPUs (AMD EPYC, Intel Xeon).", "r²SCAN relaxation in our DFT code, 2 runs (212 to 243 atoms): 706 to 951 s each on 16 vCPUs (Intel Xeon).", "r²SCAN single point in our DFT code, 2 runs (212 to 243 atoms): 548 to 1,506 s each on 16 vCPUs (Intel Xeon)."]}